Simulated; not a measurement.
{"series": "Capture at the levels of Ga_As–N_As in zinc-blende GaAs", "what_changes": "the charge", "about": "These values are gathered from the members' own records, and the series may have further members that aren't given here. A pair of members is compared in the methods that have both. The methods disagree on it if two put it in opposite orders, each by more than any stated margin, and it's otherwise too close to tell if one is within that margin. Signs are counted likewise. A percentage is null where the mean size is within the margin. Agreement between methods doesn't show that they're right.", "quantities": [{"quantity": "the level above the valence band, in eV", "methods_and_checks": ["DFT, in supercells of 120 to 224 sites, with the screened hybrid HSE06, r²SCAN with 1/ε∞ of exact exchange (DD-r²SCAN), the middle-range hybrid HISS and plain r²SCAN. Each has its own band edges and its own curves, along the line between the two charges' minima. A small v is a vacancy. HSE06's levels passed their lab check, missing 55 measured ones, mostly in Si, Ge and GaN, by 0.13 eV on average (10% of the gap), while HISS's and r²SCAN's failed it. HSE06's differences within a host missed by 0.14 eV, nearly their own mean size, its only three in oxides were about 0.4 eV too shallow, and no gate oxide or silicon nitride was checked."], "members": [{"member": "(+1/0)", "note": "Its own record has further notes.", "DD-r²SCAN": 0.14, "r²SCAN": 0.01}, {"member": "(0/-1)", "note": "Its own record has further notes.", "HISS": 0.57}, {"member": "(-1/-2)", "HSE06": 0.83, "DD-r²SCAN": 0.82, "HISS": 0.97, "r²SCAN": 0.64}]}, {"quantity": "the mean of the two charges' relaxation energies, in eV", "methods_and_checks": ["DFT, in supercells of 120 to 224 sites, with the screened hybrid HSE06, r²SCAN with 1/ε∞ of exact exchange (DD-r²SCAN), the middle-range hybrid HISS and plain r²SCAN. Each has its own band edges and its own curves, along the line between the two charges' minima. A small v is a vacancy. These missed their lab check: 20 in HSE06, mostly in GaN, were too large by 0.17 eV on average (53% of their mean), as an offset and not a factor, though changes within a host were good to 28%."], "members": [{"member": "(+1/0)", "note": "Its own record has further notes. DD-r²SCAN's rests on an extended curve."}, {"member": "(0/-1)", "note": "Its own record has further notes. r²SCAN's rests on an extended curve."}, {"member": "(-1/-2)"}]}, {"quantity": "the classical barrier to capturing an electron, in eV, where the level is in the gap and the curves give one under 2.5", "methods_and_checks": ["DFT, in supercells of 120 to 224 sites, with the screened hybrid HSE06, r²SCAN with 1/ε∞ of exact exchange (DD-r²SCAN), the middle-range hybrid HISS and plain r²SCAN. Each has its own band edges and its own curves, along the line between the two charges' minima. A small v is a vacancy. These missed their lab check: half of 16 in HSE06 were 0.12 to 2.3 eV where the measured activation energy is under 0.09, so a high one doesn't show that the real capture is slow."], "members": [{"member": "(+1/0)", "note": "Its own record has further notes. HSE06's and DD-r²SCAN's rest on an extended curve."}, {"member": "(0/-1)", "note": "Its own record has further notes. HSE06's, DD-r²SCAN's, HISS's and r²SCAN's rest on an extended curve."}, {"member": "(-1/-2)", "r²SCAN": 0.03}]}, {"quantity": "the classical barrier to capturing a hole, in eV, where the level is in the gap and the curves give one under 2.5", "methods_and_checks": ["DFT, in supercells of 120 to 224 sites, with the screened hybrid HSE06, r²SCAN with 1/ε∞ of exact exchange (DD-r²SCAN), the middle-range hybrid HISS and plain r²SCAN. Each has its own band edges and its own curves, along the line between the two charges' minima. A small v is a vacancy. These missed their lab check: half of 16 in HSE06 were 0.12 to 2.3 eV where the measured activation energy is under 0.09, so a high one doesn't show that the real capture is slow."], "members": [{"member": "(+1/0)", "note": "Its own record has further notes. HSE06's and DD-r²SCAN's rest on an extended curve.", "HSE06": 0.0, "DD-r²SCAN": 0.0, "HISS": 0.0, "r²SCAN": 0.02}, {"member": "(0/-1)", "note": "Its own record has further notes. HSE06's, DD-r²SCAN's, HISS's and r²SCAN's rest on an extended curve.", "HSE06": 0.05, "DD-r²SCAN": 0.05, "r²SCAN": 0.0}, {"member": "(-1/-2)", "note": "HSE06's, DD-r²SCAN's, HISS's and r²SCAN's rest on an extended curve."}]}]}